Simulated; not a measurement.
{"formula": "NiMnF6", "space_group": "R-3", "property": "effective masses", "method": {"name": "r²SCAN+U without spin–orbit coupling or phonons, as the bare bands' conductivity masses, averaged over each edge's carriers at 300 K", "program": "The DFT code and BoltzTraP2 26.3.1"}, "notes": ["A carrier's mass is the harmonic mean over directions.", "The distance to the next band is the least at one k-point, among the states within 0.1 eV of the edge.", "A density-of-states mass is that of one band with both spins which would hold as many carriers.", "The moments are held in their order, which a real crystal may have lost at 300 K. Another order, even of nearly the same energy, can halve or double a heavy mass.", "These masses can depend strongly on the U, and with the same U two codes differed by a quarter in one of our tests. Real carriers in such a crystal may hop as small polarons, which are left out.", "Coordinates of k are in the reciprocal axes of the conventional cell.", "The remaining notes are on the crystal's structure and ground state.", "In our tests on five chlorides and bromides, the gap in r²SCAN with a U was up to 1.5 eV too narrow. We have tested no fluoride, whose gap may be several eV too narrow.", "r²SCAN+U can choose the wrong magnetic order, or give one to a crystal that really has none."], "caution": "Some of these results are doubtful; see the notes after them.", "values": {"electron_mass_mₑ": 3.8, "electron_masses_by_direction_mₑ": {"in the ab plane": 5.0, "along c": 2.6}, "electron_density_of_states_mass_mₑ": 6.1, "effective_density_of_conduction_states_at_300_K_per_cm3": 3.8e+20, "conduction_bottom_at": "zone-boundary point k = (0, 0.5, 1)", "distance_to_the_next_conduction_band_of_its_spin_eV": 0.3, "distance_to_the_conduction_bottom_of_the_other_spin_eV": 0.96, "hole_mass_mₑ": 11, "hole_masses_by_direction_mₑ": {"in the ab plane": 12, "along c": 8.6}, "hole_density_of_states_mass_mₑ": 13, "effective_density_of_valence_states_at_300_K_per_cm3": 1.2e+21, "valence_top_at": "zone-boundary point k = (0, 0.5, 1)", "distance_to_the_next_valence_band_of_its_spin_eV": 0.02, "distance_to_the_valence_top_of_the_other_spin_eV": 0.28}, "structure": {"cell": {"a": 4.905, "c": 13.206}, "sites": [["Ni", "3a", 0, 0, 0], ["Mn", "3b", 0, 0, 0.5], ["F", "18f", 0.0185, 0.3796, 0.2462]], "relaxed_in": "r²SCAN+U (U = 2.4 eV on Ni and 1.7 eV on Mn)", "starting_structure": "a calculated one from the Materials Cloud three-dimensional crystals database, as copied in the data set Massive Atomic Diversity"}, "ground_state": {"method": "r²SCAN+U", "program": "dft", "energy_above_hull_meV_per_atom": 0, "magnetic_order": "ferromagnetic"}, "notes_on_the_results": {"on_the_method": {"known_error": "We have no test on magnets or on bands as narrow as its electrons' and holes', whose masses depend strongly on the functional and the U, and whose real carriers often hop as small polarons."}}, "run_times": {"this_property": ["r²SCAN+U single point with band energies, 4 runs (8 atoms, 8×8×8 k-mesh, spin-polarised): from 11 s (bands at 125 k-points) to 15 s (bands at 320 k-points) on 16 vCPUs (AMD EPYC), summing to 50 s.", "BoltzTraP2, band interpolation and Boltzmann transport (8 atoms, 7 bands, 390 irreducible k-points): 8 s on 4 vCPUs (Intel Xeon).", "Together these used 14 vCPU-minutes."]}}